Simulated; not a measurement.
{"defect": "a vacancy of Si", "place": "1.2 Å into the Si from interface 1, Si(001) under Si₃N₄", "stack": "Si₃N₄ on Si(001)", "series": ["the Si vacancy in a stack of Si₃N₄ on Si(001), by its depth at interface 1, Si(001) under Si₃N₄"], "model": "The clean cell has 253 atoms and is 11.5 × 11.5 Å in the plane. It repeats 19 Å of Si and 10 Å of amorphous Si₃N₄, with no vacuum. In the plane the Si has r²SCAN's lattice constant (a = 5.444 Å). The film is one small network of about 2.9 g/cm³, which stands in for the glass. 12% of its atoms are H, which its band edges and permittivity leave out. The channel's atoms with one, two and three bonds to N number 1, 6 and 2 at interface 1, and 2, 5 and 3 at interface 2. The cell has one twofold N atom and one fourfold N atom. The cell is one of 48 networks that were annealed by switching bonds under a model of springs, with 18 H atoms on chosen sorts of site. The learned potential PET-MAD relaxed the lowest, and r²SCAN chose among eight for a low energy, a clean gap, a small field in the channel and a usual density. The cell was aged until 47 anneals and pushes with PET-MAD proposed nothing that r²SCAN put 0.01 eV lower. r²SCAN then relaxed its atoms and its period. A real interface has many local structures, and this is only one.", "method": "Plane-wave PAW DFT in our DFT code, with waves that fade out about a cutoff of 510 eV and end at 561, the one k-point (¼, ¼, ¼) and 0.01 eV of Gaussian smearing. The meta-GGA r²SCAN and the screened hybrid HSE06 each relaxed all the atoms, at a fixed lattice. The learned potential PET-MAD, which knows no charge, relaxed 152 starts near this site and proposed 29 forms. Rough neutral single points, and then the relaxed states' orbitals, suggested which charges could be stable with the Fermi level between about -1.5 and 2.7 eV on HSE06's scale below. No charge past ±4 was tried, nor past ±2 in a cell that differs from the clean one only by an O atom or an added H. r²SCAN relaxed the likeliest forms, and some that were built by rule, with the charge +4, +3, +2, +1, 0, −1, −2, −3 or −4. In each charge that it held, it also relaxed any new form among the lowest two that another learned potential found from those forms and 32 or more distortions. That search had two rounds, whose starts and forms are counted together, repeats included. The second had more and other distortions, and handed up to twice as many forms to r²SCAN. HSE06 relaxed the lowest of them and further starts, with the charge 0, −1 or −2. Each charge's lowest state was then solved again, in every functional, with a free spin and a search for lower electronic states. A charge counts only if it stays at the defect. Its periodic images are removed by this study's own solution of Komsa and Pasquarello's model, with a Gaussian charge and a fitted dipole between layers of calculated permittivity, lined up at the far atoms. As a check, HSE06 relaxed each state again in a cell of twice the area, without that search. A layer's band edges are calculated apart, in the same functional on a k-mesh, and lined up by the potential at its inner atoms. They are the bulk material's, and lack a thin layer's confinement, though a monolayer's are those of the lone sheet. A crystal's have r²SCAN's shift from spin–orbit coupling, which nothing else has, and a glass's lie in the tails of its bands. No energy has vibrations or temperature.", "known_errors": "Against 10 measured levels of dangling bonds at Si and SiC under SiO₂, HSE06 was 0.58 eV off on average (28% of the gap). That failed our check, as it did no better between like cases than predicting no change. On Si its +1/0 levels were on average 0.31 eV too low (28%), and its 0/−1 levels 0.13 eV too high (12%). On SiC those of a C adatom over a second-layer C, which may not be the measured centre, were 2.01 eV too high (62%). Against 46 measured levels of main-group defects in bulk crystals, placed in the middle of such stacks' channels, HSE06 gave a value for 43, and was 0.13 eV off on average (7% of the gap). That missed our marks, but beat predicting no change between like cases. Against 24 measured levels of transition metals placed likewise, HSE06 was 0.18 eV off on average (13% of the gap). That passed our check. Against 9 measured levels in insulators, which are less surely assigned, HSE06 gave a value for 7, and was 0.54 eV off on average (8% of the insulator's calculated gap), mostly too low. That missed our marks, but beat predicting no change between like cases. Against 36 measured valence offsets at insulators, HSE06 was 0.73 eV off on average (36% of their size), mostly too low. That missed our marks, but beat predicting no change between like cases. HSE06's isotropic hyperfine couplings were a median of 22% from 9 measured ones. That missed our marks, but beat predicting no change between like cases. This stack's HSE06 barrier for holes from Si into amorphous Si₃N₄, as a mean over its interfaces, is 0.43 eV (23%) under the median of 5 laboratories' measurements. This stack's HSE06 barrier for electrons from the valence edge of Si into amorphous Si₃N₄, as a mean over its interfaces, is 0.20 eV (6%) under one laboratory's measurement. At the nitride's K centre (a dangling bond on Si with three N behind it), HSE06 had the neutral's spin on that Si, as measured, at 6 of 6 sites, and the measured negative U at 2 of 6 sites (with no value at 1). The mean of its two levels was 1.22 eV too low (27% of the gap). This is no independent check. A 4×4 k-mesh moved r²SCAN's formation energies of seven defects by up to 0.03 eV (about 1%) in a stack on Si that is 12 Å wide, and a Si vacancy's by 0.18 eV (about 5%) in one of 11 Å. The search for forms had one round unless the method says two, and it can miss a lower one, above all in a glass. After one round, a harder search put some charge over 0.1 eV lower in r²SCAN in 18 of 70 random defects, by 0.55 eV on average (19% of those formation energies) and up to 1.3. After two, a third round did so in 8 of 50 others, by 0.47 eV on average (23% of those formation energies) and up to 1.0. A state with fewer than two unpaired electrons had our DFT code's light search for lower electronic states, and its standard one lowered none of 180 such states. In 139 defects, VASP's r²SCAN levels on the same structures differed by 0.02 eV on average (0.8% of the first layer's HSE06 gap).", "notes": ["In HSE06's charge 0, −1 and −2 a neighbouring N has moved into the vacant site and left its own, which makes another defect.", "In HSE06 these atoms have left their sites in the clean stack, by up to 3.8 Å: in charge 0, −1 and −2, Si110. The energies and levels of such a charge include that rearrangement.", "In HSE06's charge 0, −1 and −2 the defect's rebonding has left Si101 short of a bond, about 5 Å away and 2.3 Å into the Si from interface 1, Si(001) under Si₃N₄. A carrier on such an atom counts as staying at the defect, but the place given and the model of the images don't follow it there. ", "At a level outside the gap of Si, one of the two charges would in time give its carrier to those bands. It stays at the defect here, since this thin cell's gap is wider or its own atoms hold it."], "conventions": "Edges, levels and orbitals count from each functional's own valence edge of Si, where that layer comes nearest to the defect. A formation energy has the Fermi level there, and exchanges atoms with Si. A solid element has its r²SCAN structure, a dense k-mesh, and no spin unless it's Cr, Mn, Fe, Co or Ni. Atoms keep their numbers in the clean stack. The near atoms' places count from the defect's centre, with z across the layers. Each is at its periodic image nearest that, so a bond may cross the cell's edge. An IAO charge is an atom's charge in our DFT code's intrinsic atomic orbitals. A distortion includes any shift of whole layers against each other, which so small a cell can exaggerate.", "the_site_in_the_clean_stack_in_HSE06": {"atoms": [{"atom": "Si112", "bonds_angstrom": ["N 1.767", "N 1.805", "Si 2.347", "Si 2.389"], "bond_angles_degrees": [102.1, 102.4, 108.5, 111.8, 113.6, 118.3], "iao_charge": 0.82}], "distances_between_its_neighbours_angstrom": [2.99, 3.25, 3.26, 3.36, 3.61, 3.92]}, "band_edges_eV": {"HSE06": {"Si": {"valence": 0.0, "conduction": 1.13}, "amorphous Si₃N₄": {"valence": -1.52, "conduction": 2.93}}, "HISS": {"Si": {"valence": 0.0, "conduction": 1.41}, "amorphous Si₃N₄": {"valence": -1.79, "conduction": 3.48}}, "TASK": {"Si": {"valence": 0.0, "conduction": 1.0}, "amorphous Si₃N₄": {"valence": -1.41, "conduction": 3.1}}, "r²SCAN": {"Si": {"valence": 0.0, "conduction": 0.76}, "amorphous Si₃N₄": {"valence": -1.17, "conduction": 2.38}}, "G₀W₀ from HSE06, in the bulk crystal, on HSE06's scale, with no like correction to the defect's levels": {"known_error": "G₀W₀'s edges aren't shown to be better than the hybrids'. It has no vertex terms or vibrations, its gap of Si is 1.41 eV, or 26% over the 1.12 measured at room temperature, and a start from r²SCAN made seven crystals' gaps 6 to 15% narrower.", "Si": {"valence": -0.55, "conduction": 0.86}}}, "lowest held charges as the Fermi level rises through the gap of Si": {"HSE06": ["0", "−1"], "HISS": ["0", "−1"], "TASK": ["0", "−1"], "r²SCAN": ["0", "−1"]}, "charge_transition_levels": [{"charges": "0/−1", "eV": {"HSE06": 1.0, "HISS": 1.2, "TASK": 0.69, "r²SCAN": 0.65}, "against Si": {"in the gap": ["HSE06", "HISS", "TASK", "r²SCAN"]}, "in_HSE06": {"both_charges_can_be_the_lowest": true, "mass_weighted_distortion_angstrom_root_u": 2.8, "from the edges of Si, eV": {"over_valence": 1.0, "under_conduction": 0.13}, "from the edges of amorphous Si₃N₄, eV": {"over_valence": 2.51}, "at the fixed atoms of charge 0": {"vertical_level_eV": 1.39, "relaxation_energy_eV": 0.39}, "at the fixed atoms of charge −1": {"vertical_level_eV": 0.38, "relaxation_energy_eV": 0.62}, "eV in a cell of twice the area": 0.94}}, {"charges": "−1/−2", "against Si": {"over the conduction edge": ["HSE06", "HISS", "TASK", "r²SCAN"]}, "in_HSE06": {"both_charges_can_be_the_lowest": true, "from the edges of Si, eV": {"under_conduction": -0.44}, "from the edges of amorphous Si₃N₄, eV": {"over_valence": 3.08, "under_conduction": 1.37}, "at the fixed atoms of charge −2": {"vertical_level_eV": 1.07, "relaxation_energy_eV": 0.49}, "eV in a cell of twice the area": 1.55}}], "charge_states": [{"charge": "0", "formation_energy_eV": {"HSE06": 1.74, "HISS": 2.05}, "in_HSE06": {"net_spin_moment_mu_B": 0, "atoms": [{"atom": "N225", "bonds_angstrom": {"Si103": 1.679, "Si104": 1.826, "Si110": 1.867}, "bond_angles_degrees": [100.2, 120.7, 134.8], "iao_charge": -1.01, "iao_charge_in_the_clean_stack": -1.06}, {"atom": "N219", "bonds_angstrom": {"Si103": 1.646, "Si186": 1.752, "Si184": 1.795}, "bond_angles_degrees": [87.2, 126.7, 142.7], "iao_charge": -1.07, "iao_charge_in_the_clean_stack": -1.04}, {"atom": "Si103", "bonds_angstrom": {"N219": 1.646, "N225": 1.679, "Si109": 2.373}, "bond_angles_degrees": [111.1, 119.5, 128.6], "iao_charge": 1.02, "iao_charge_in_the_clean_stack": -0.07}, {"atom": "Si104", "bonds_angstrom": {"N225": 1.826, "Si97": 2.332, "Si94": 2.345, "Si113": 2.532}, "bond_angles_degrees": [101.9, 102.7, 102.9, 106.3, 115.6, 128.1], "iao_charge": 0.34, "iao_charge_in_the_clean_stack": -0.13}, {"atom": "Si91", "bonds_angstrom": {"Si82": 2.353, "Si110": 2.359, "Si88": 2.391, "Si101": 2.417}, "bond_angles_degrees": [98.6, 104.2, 105.7, 109.7, 115.5, 120.6], "iao_charge": 0.01, "iao_charge_in_the_clean_stack": 0.0}, {"atom": "Si93", "bonds_angstrom": {"Si85": 2.322, "Si100": 2.329, "Si90": 2.341, "Si110": 2.346}, "bond_angles_degrees": [106.1, 106.3, 107.0, 108.3, 113.4, 115.3], "iao_charge": -0.04, "iao_charge_in_the_clean_stack": -0.01}, {"atom": "Si101", "bonds_angstrom": {"Si92": 2.322, "Si116": 2.386, "Si91": 2.417}, "bond_angles_degrees": [88.2, 102.0, 108.7], "iao_charge": -0.29, "iao_charge_in_the_clean_stack": -0.08}, {"atom": "Si110", "bonds_angstrom": {"N225": 1.867, "Si93": 2.346, "Si91": 2.359, "Si117": 2.541}, "bond_angles_degrees": [93.8, 101.4, 112.0, 113.8, 115.7, 118.2], "iao_charge": 0.38, "iao_charge_in_the_clean_stack": 0.8}], "distances_across_the_defect_angstrom": {"N219–Si103": 1.65, "N225–Si103": 1.68, "N225–Si104": 1.83, "N225–N219": 2.74, "Si103–Si104": 3.05, "N219–Si104": 4.21}, "new_bonds_angstrom": {"Si91–Si110": 2.36, "Si93–Si110": 2.35, "Si102–N201": 1.78, "Si103–Si109": 2.37, "Si103–N219": 1.65, "Si103–N225": 1.68, "Si104–N225": 1.83, "Si110–Si117": 2.54, "Si184–N219": 1.79}, "broken_bonds_angstrom": {"Si91–Si103": 4.83, "Si93–Si103": 3.73, "Si101–Si110": 4.04, "Si102–Si110": 5.27, "Si103–Si117": 3.47, "Si109–N219": 3.64, "Si110–N201": 5.33, "Si184–N225": 3.8}, "largest_move_of_a_host_atom_angstrom": {"within 5 Å": 3.7, "beyond": 0.98}, "localised_orbitals": [{"eV": 1.38, "spin": "both", "filling": 0.0, "share_on_the_near_atoms": 0.45, "largest_shares": {"Si103": 0.19, "Si109": 0.04, "N219": 0.04, "Si100": 0.04}}], "included_correction_for_periodic_images_eV": 0.0, "near_atoms_angstrom": {"N225": [0.15, -0.02, -0.7], "Si103": [-0.23, 1.05, 0.54], "N219": [-0.92, 0.25, 1.81], "Si110": [-1.54, -0.29, -1.44], "Si104": [1.87, -0.14, -1.32], "H122": [-0.87, -2.79], "Si184": [-0.84, 2.74], "Si109": [-0.09, 3.38, 0.16], "Si117": [-3.58, 0.3, -0.04], "N228": [0.41, -2.39, 2.69], "Si93": [-1.74, 1.6, -2.82], "Si186": [-1.65, 0.98, 3.23], "Si97": [2.06, 1.79, -2.6], "Si94": [1.99, -2.16, -2.5], "Si91": [-1.7, -2.37, -2.53], "Si121": [0.06, -3.61, 1.42], "N238": [-2.39, 2.44], "Si113": [4.01, -0.15, 0.02], "Si100": [-1.84, 3.44, -1.4], "Si85": [0.21, 1.74, -4.07], "Si82": [0.15, -2.17, -3.97], "Si101": [-1.42, -4.31, -1.11], "Si116": [-3.46, -3.71, -0.02], "Si88": [-3.63, -2.16, -3.92], "Si90": [-3.69, 1.68, -4.12], "Si92": [-1.85, 5.49, -2.58]}}, "change of HSE06's formation energy in a cell of twice the area, eV": -0.02, "higher_forms_without_the_electronic_search": {"r²SCAN": [{"eV_higher": 1.55, "net_spin_moment_mu_B": 0, "new_bonds_angstrom": {"Si91–Si110": 2.4, "Si102–N201": 1.79, "Si103–N219": 1.76, "Si103–N225": 1.77, "Si104–Si110": 2.54}, "broken_bonds_angstrom": {"Si91–Si103": 3.62, "Si102–Si110": 3.47, "Si110–N201": 3.52}}, {"eV_higher": 2.66, "net_spin_moment_mu_B": 0, "new_bonds_angstrom": {"Si103–N219": 1.84, "Si103–N225": 1.78, "Si117–N219": 1.9}, "broken_bonds_angstrom": {"Si93–Si103": 3.15, "Si103–Si117": 3.15, "Si109–N219": 3.85}}, {"eV_higher": 2.99, "net_spin_moment_mu_B": 0, "new_bonds_angstrom": {"Si104–N225": 1.92}, "broken_bonds_angstrom": {"Si91–Si103": 2.67, "Si97–Si104": 2.65}}, {"eV_higher": 3.16, "net_spin_moment_mu_B": 0, "new_bonds_angstrom": {"Si103–N219": 1.92}, "broken_bonds_angstrom": {"Si91–Si103": 2.67}}, {"eV_higher": 3.24, "net_spin_moment_mu_B": 0, "new_bonds_angstrom": {"Si104–N225": 1.9}, "broken_bonds_angstrom": {"Si97–Si104": 2.64}}]}}, {"charge": "−1", "formation_energy_eV": {"HSE06": 2.73, "HISS": 3.25, "r²SCAN": 2.26}, "in_HSE06": {"net_spin_moment_mu_B": 1, "atoms": [{"atom": "N225", "bonds_angstrom": {"Si103": 1.732, "Si104": 1.799, "Si110": 1.813}, "bond_angles_degrees": [107.8, 112.8, 136.5], "iao_charge": -1.03, "iao_charge_in_the_clean_stack": -1.06}, {"atom": "N219", "bonds_angstrom": {"Si103": 1.708, "Si186": 1.739, "Si184": 1.777}, "bond_angles_degrees": [87.0, 124.5, 129.8], "iao_charge": -1.1, "iao_charge_in_the_clean_stack": -1.04}, {"atom": "Si103", "bonds_angstrom": {"N219": 1.708, "N225": 1.732, "Si109": 2.4}, "bond_angles_degrees": [103.4, 111.5, 118.8], "iao_charge": 0.7, "iao_charge_in_the_clean_stack": -0.07}, {"atom": "Si104", "bonds_angstrom": {"N225": 1.799, "Si97": 2.338, "Si94": 2.349, "Si113": 2.513}, "bond_angles_degrees": [102.2, 102.3, 102.8, 106.7, 114.5, 128.7], "iao_charge": 0.37, "iao_charge_in_the_clean_stack": -0.13}, {"atom": "Si91", "bonds_angstrom": {"Si82": 2.354, "Si110": 2.37, "Si88": 2.393, "Si101": 2.424}, "bond_angles_degrees": [100.0, 105.0, 106.5, 108.8, 115.3, 119.1], "iao_charge": -0.01, "iao_charge_in_the_clean_stack": 0.0}, {"atom": "Si93", "bonds_angstrom": {"Si85": 2.323, "Si100": 2.325, "Si90": 2.343, "Si110": 2.35}, "bond_angles_degrees": [105.2, 106.5, 107.1, 108.1, 112.7, 116.8], "iao_charge": -0.04, "iao_charge_in_the_clean_stack": -0.01}, {"atom": "Si101", "bonds_angstrom": {"Si92": 2.324, "Si116": 2.385, "Si91": 2.424}, "bond_angles_degrees": [88.1, 103.7, 108.2], "iao_charge": -0.29, "iao_charge_in_the_clean_stack": -0.08}, {"atom": "Si110", "bonds_angstrom": {"N225": 1.813, "Si93": 2.35, "Si91": 2.37, "Si117": 2.511}, "bond_angles_degrees": [93.8, 102.9, 111.3, 112.1, 113.0, 121.8], "iao_charge": 0.43, "iao_charge_in_the_clean_stack": 0.8}], "distances_across_the_defect_angstrom": {"N219–Si103": 1.71, "N225–Si103": 1.73, "N225–Si104": 1.8, "N225–N219": 2.7, "Si103–Si104": 2.85, "N219–Si104": 4.17}, "new_bonds_angstrom": {"Si91–Si110": 2.37, "Si93–Si110": 2.35, "Si102–N201": 1.78, "Si103–Si109": 2.4, "Si103–N219": 1.71, "Si103–N225": 1.73, "Si104–N225": 1.8, "Si110–Si117": 2.51, "Si184–N219": 1.78}, "broken_bonds_angstrom": {"Si91–Si103": 4.98, "Si93–Si103": 4.06, "Si101–Si110": 4.05, "Si102–Si110": 5.26, "Si103–Si117": 3.88, "Si109–N219": 3.55, "Si110–N201": 5.29, "Si184–N225": 3.75}, "largest_move_of_a_host_atom_angstrom": {"within 5 Å": 3.67, "beyond": 0.99}, "hirshfeld_spins": {"Si103": 0.47, "Si109": 0.09}, "hyperfine_couplings_MHz": [{"atom": "Si103", "isotope": "Si-29", "isotropic": -376.1, "principal_values": [-485.3, -323.8, -319.3]}, {"atom": "Si109", "isotope": "Si-29", "isotropic": -112.1, "principal_values": [-133.5, -103.2, -99.7]}, {"atom": "Si100", "isotope": "Si-29", "isotropic": -43.2, "principal_values": [-53.5, -38.7, -37.2]}, {"atom": "N225", "isotope": "N-14", "isotropic": 22.2, "principal_values": [19.3, 20.0, 27.2]}], "localised_orbitals": [{"eV": 0.48, "spin": "up", "filling": 1.0, "share_on_the_near_atoms": 0.66, "largest_shares": {"Si103": 0.34, "Si109": 0.1, "N219": 0.06, "N225": 0.05}}, {"eV": 1.97, "spin": "down", "filling": 0.0, "share_on_the_near_atoms": 0.34, "largest_shares": {"Si103": 0.12, "Si104": 0.04, "Si113": 0.04, "Si109": 0.03}}], "included_correction_for_periodic_images_eV": 0.07, "near_atoms_angstrom": {"N225": [0.17, -0.03, -0.68], "Si103": [0.18, 0.96], "N219": [-0.97, 0.22, 1.76], "Si110": [-1.5, -0.25], "Si104": [1.85, -0.14, -1.29], "H122": [-0.85, -2.74, 0.62], "Si184": [-0.85, -1.27, 2.72], "Si109": [-0.09, 3.28, 0.19], "Si117": [-3.56, 0.29, -0.03], "N228": [0.41, -2.39, 2.68], "Si93": [-1.73, 1.6, -2.79], "Si186": [-1.66, 0.96, 3.18], "Si97": [2.07, 1.79, -2.58], "Si91": [-1.69, -2.33, -2.49], "Si94": [2.0, -2.15, -2.5], "Si121": [0.06, -3.6, 1.39], "N238": [-2.4, -1.96, 2.46], "Si113": [4.0, -0.15, 0.02], "Si100": [-1.82, 3.44, -1.38], "Si85": [0.21, 1.74, -4.05], "Si82": [0.15, -2.16, -3.95], "Si101": [-1.42, -4.3, -1.11], "Si116": [-3.46, -3.72, -0.02], "Si88": [-3.62, -2.15, -3.9], "Si90": [-3.67, 1.68, -4.1], "Si92": [-1.84, 5.49, -2.56]}}, "change of HSE06's formation energy in a cell of twice the area, eV": -0.07, "higher_forms_without_the_electronic_search": {"r²SCAN": [{"eV_higher": 0.71, "net_spin_moment_mu_B": 1, "new_bonds_angstrom": {"Si101–N225": 1.74, "Si102–N201": 1.75, "Si103–Si110": 2.29, "Si103–N219": 1.85, "Si104–Si110": 2.45, "Si110–Si184": 2.34, "Si121–N225": 1.81}, "broken_bonds_angstrom": {"Si91–Si103": 3.44, "Si101–Si110": 3.18, "Si102–Si110": 3.9, "Si110–N201": 3.69, "Si184–N225": 2.81}}, {"eV_higher": 1.79, "net_spin_moment_mu_B": 1, "new_bonds_angstrom": {"Si91–Si110": 2.41, "Si102–N201": 1.79, "Si103–N219": 1.77, "Si103–N225": 1.76, "Si104–Si110": 2.56}, "broken_bonds_angstrom": {"Si91–Si103": 3.56, "Si102–Si110": 3.25, "Si110–N201": 3.4}}, {"eV_higher": 2.49, "net_spin_moment_mu_B": 1, "new_bonds_angstrom": {"Si103–N219": 1.84, "Si103–N225": 1.78, "Si117–N219": 1.9}, "broken_bonds_angstrom": {"Si93–Si103": 3.15, "Si103–Si117": 3.16, "Si109–N219": 3.57}}, {"eV_higher": 2.56, "net_spin_moment_mu_B": 1, "new_bonds_angstrom": {"Si103–N219": 2.0, "Si103–N225": 1.95}, "broken_bonds_angstrom": {"Si91–Si103": 2.71}}, {"eV_higher": 2.98, "net_spin_moment_mu_B": 1, "new_bonds_angstrom": {"Si103–Si184": 2.38, "Si103–N219": 1.78, "Si103–N225": 1.79, "Si104–N225": 1.84}, "broken_bonds_angstrom": {"Si91–Si103": 3.63, "Si93–Si103": 3.69, "Si103–Si117": 2.88, "Si184–N225": 3.28}}, {"eV_higher": 4.35, "net_spin_moment_mu_B": 1, "new_bonds_angstrom": {"Si103–N219": 1.84, "Si104–N219": 1.83, "N219–N225": 1.5}, "broken_bonds_angstrom": {"Si109–N219": 3.76, "Si186–N219": 3.88}}]}}, {"charge": "−2", "formation_energy_eV": {"HSE06": 4.3, "HISS": 5.18}, "in_HSE06": {"net_spin_moment_mu_B": 0, "atoms": [{"atom": "N225", "bonds_angstrom": {"Si103": 1.741, "Si110": 1.748, "Si104": 1.834}, "bond_angles_degrees": [86.8, 121.4, 149.3], "iao_charge": -1.08, "iao_charge_in_the_clean_stack": -1.06}, {"atom": "N219", "bonds_angstrom": {"Si186": 1.729, "Si103": 1.74, "Si184": 1.759}, "bond_angles_degrees": [87.0, 130.1, 131.9], "iao_charge": -1.1, "iao_charge_in_the_clean_stack": -1.04}, {"atom": "Si103", "bonds_angstrom": {"N219": 1.74, "N225": 1.741, "Si109": 2.427}, "bond_angles_degrees": [102.5, 111.0, 112.3], "iao_charge": 0.59, "iao_charge_in_the_clean_stack": -0.07}, {"atom": "Si104", "bonds_angstrom": {"N225": 1.834, "Si97": 2.349, "Si94": 2.402, "Si113": 2.471}, "bond_angles_degrees": [98.6, 99.0, 100.9, 101.6, 107.5, 145.6], "iao_charge": 0.32, "iao_charge_in_the_clean_stack": -0.13}, {"atom": "Si91", "bonds_angstrom": {"Si82": 2.35, "Si110": 2.356, "Si88": 2.36, "Si101": 2.401}, "bond_angles_degrees": [99.6, 105.5, 106.3, 108.4, 114.8, 120.2], "iao_charge": -0.02, "iao_charge_in_the_clean_stack": 0.0}, {"atom": "Si93", "bonds_angstrom": {"Si90": 2.328, "Si85": 2.329, "Si100": 2.331, "Si110": 2.34}, "bond_angles_degrees": [105.3, 106.3, 106.5, 108.5, 114.6, 115.0], "iao_charge": -0.05, "iao_charge_in_the_clean_stack": -0.01}, {"atom": "Si101", "bonds_angstrom": {"Si92": 2.317, "Si116": 2.387, "Si91": 2.401}, "bond_angles_degrees": [88.7, 105.5, 108.0], "iao_charge": -0.31, "iao_charge_in_the_clean_stack": -0.08}, {"atom": "Si110", "bonds_angstrom": {"N225": 1.748, "Si93": 2.34, "Si91": 2.356, "Si117": 2.445}, "bond_angles_degrees": [95.4, 101.6, 108.8, 114.0, 115.1, 120.5], "iao_charge": 0.44, "iao_charge_in_the_clean_stack": 0.8}], "distances_across_the_defect_angstrom": {"N219–Si103": 1.74, "N225–Si103": 1.74, "N225–Si104": 1.83, "Si103–Si104": 2.46, "N225–N219": 2.71, "N219–Si104": 3.88}, "new_bonds_angstrom": {"Si91–Si110": 2.36, "Si93–Si110": 2.34, "Si102–N201": 1.79, "Si103–Si109": 2.43, "Si103–N219": 1.74, "Si103–N225": 1.74, "Si104–N225": 1.83, "Si110–Si117": 2.44, "Si184–N219": 1.76}, "broken_bonds_angstrom": {"Si91–Si103": 4.97, "Si93–Si103": 4.1, "Si101–Si110": 4.01, "Si102–Si110": 5.34, "Si103–Si117": 3.98, "Si109–N219": 3.48, "Si110–N201": 5.43, "Si184–N225": 3.79}, "largest_move_of_a_host_atom_angstrom": {"within 5 Å": 3.77, "beyond": 0.93}, "localised_orbitals": [{"eV": 1.13, "spin": "both", "filling": 1.0, "share_on_the_near_atoms": 0.6, "largest_shares": {"Si103": 0.23, "Si113": 0.08, "Si104": 0.08, "Si109": 0.07}}], "included_correction_for_periodic_images_eV": 0.28, "near_atoms_angstrom": {"N225": [-0.02, -0.07, -0.8], "Si103": [0.3, 0.88, 0.62], "N219": [-0.82, 0.22, 1.78], "Si104": [1.79, -0.07, -1.08], "Si110": [-1.64, -0.25, -1.43], "Si184": [-0.8, -1.27, 2.72], "H122": [-0.92, -2.93], "Si109": [-0.1, 3.24, 0.2], "Si117": [-3.58, 0.31, -0.05], "Si186": [-1.58, 0.96, 3.14], "N228": [0.43, -2.41, 2.71], "Si97": [2.05, 1.77, -2.52], "Si93": [-1.8, 1.63, -2.82], "Si94": [1.95, -2.06, -2.41], "Si91": [-1.79, -2.3, -2.58], "N238": [-2.35, -1.94, 2.43], "Si121": [0.08, -3.63, 1.46], "Si113": [4.02, -0.14, -0.01], "Si100": [-1.82, 3.46, -1.38], "Si85": [0.2, 1.74, -4.01], "Si82": [0.13, -2.14, -3.93], "Si101": [-1.44, -4.25, -1.21], "Si116": [-3.46, -3.71, -0.04], "Si90": [-3.72, 1.71, -4.14], "Si88": [-3.69, -2.15, -3.97], "Si92": [-1.88, 5.49, -2.59]}}, "change of HSE06's formation energy in a cell of twice the area, eV": -0.08, "higher_forms_without_the_electronic_search": {"r²SCAN": [{"eV_higher": 0.24, "net_spin_moment_mu_B": 0, "new_bonds_angstrom": {"Si101–N225": 1.75, "Si102–N201": 1.76, "Si103–Si110": 2.28, "Si103–N219": 1.9, "Si104–Si110": 2.44, "Si110–Si184": 2.33, "Si121–N225": 1.85}, "broken_bonds_angstrom": {"Si91–Si103": 3.03, "Si101–Si110": 3.09, "Si102–Si110": 3.82, "Si110–N201": 3.67, "Si184–N225": 2.84}}, {"eV_higher": 2.39, "net_spin_moment_mu_B": 0, "new_bonds_angstrom": {"Si103–N219": 1.84, "Si103–N225": 1.78, "Si117–N219": 1.89}, "broken_bonds_angstrom": {"Si93–Si103": 3.14, "Si103–Si117": 3.17, "Si109–N219": 3.35}}, {"eV_higher": 2.67, "net_spin_moment_mu_B": 0, "broken_bonds_angstrom": {"Si97–Si104": 2.72}}, {"eV_higher": 2.78, "net_spin_moment_mu_B": 0, "new_bonds_angstrom": {"Si103–Si184": 2.38, "Si103–N219": 1.81, "Si103–N225": 1.81, "Si104–N225": 1.83}, "broken_bonds_angstrom": {"Si91–Si103": 3.46, "Si93–Si103": 3.62, "Si103–Si117": 2.82, "Si184–N225": 3.26}}]}}], "charges_tried_and_not_held": {"r²SCAN": {"+4": "a hole lay in the stack's own filled states, wholly or in part", "+3": "a hole lay in the stack's own filled states, wholly or in part", "+2": "a hole lay in the stack's own filled states, wholly or in part", "−3": "an electron lay in the stack's own empty states, wholly or in part", "−4": "an electron lay in the stack's own empty states, wholly or in part"}}, "agreement_of_the_functionals": {"formation_energies_of_one_sign": "3 of 3"}, "run_times": ["r²SCAN relaxation in our DFT code, 62 runs (252 to 253 atoms): 48 to 2,341 s each on 16 vCPUs (AMD EPYC, AMD EPYC 9755, Intel Xeon, Intel Xeon 6975P-C).", "search of the defect's forms with the learned potential PET-MAD, 2 runs (252 atoms): 975 to 1,492 s each on 16 vCPUs (AMD EPYC).", "r²SCAN single point with a search for lower states in our DFT code, 5 runs (252 to 253 atoms): 81 to 566 s each on 16 vCPUs (AMD EPYC, AMD EPYC 9755, Intel Xeon).", "r²SCAN rough single points on the proposed forms in our DFT code, 8 runs (252 atoms): 19 to 262 s each on 16 vCPUs (AMD EPYC, Intel Xeon).", "relaxations with a learned potential, and not DFT, 8 runs (252 atoms): 6 to 14 s each on one shared H100.", "r²SCAN single point with a search for lower states in our DFT code, 3 runs (252 atoms): 11 to 14 s each on one H100.", "HSE06 relaxation in our DFT code, 4 runs (252 to 253 atoms): 280 to 726 s each on 16 vCPUs (AMD EPYC).", "HSE06 single point with a search for lower states in our DFT code, 7 runs (252 to 253 atoms): 389 to 718 s each on 32 vCPUs (AMD EPYC, Intel Xeon).", "HISS single point with a search for lower states in our DFT code, 4 runs (252 to 253 atoms): 376 to 839 s each on 32 vCPUs (AMD EPYC, Intel Xeon).", "TASK single point with a search for lower states in our DFT code, 4 runs (252 to 253 atoms): 80 to 385 s each on 16 vCPUs (AMD EPYC, Intel Xeon).", "HSE06 relaxation in our DFT code (506 atoms): 34 s on one H200.", "HSE06 relaxation in our DFT code, 2 runs (505 atoms): 1,144 to 1,715 s each on 32 vCPUs (AMD EPYC, Intel Xeon).", "HSE06 relaxation in our DFT code (505 atoms): 93 s on one H100."]}